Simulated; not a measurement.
{"formula": "Li3IrO4", "space_group": "C2/m", "property": "effective masses", "method": {"name": "r²SCAN without spin–orbit coupling or phonons, as the bare bands' conductivity masses, averaged over each edge's carriers at 300 K", "program": "The DFT code and BoltzTraP2 26.3.1"}, "notes": ["A carrier's mass is the harmonic mean over directions.", "The distance to the next band is the least at one k-point, among the states within 0.1 eV of the edge.", "The masses are averaged over magnetic domains.", "Spin–orbit coupling on its heavy atoms can change the masses markedly.", "The moments are held in their order, which a real crystal may have lost at 300 K. Another order, even of nearly the same energy, can halve or double a heavy mass.", "The magnetic cell is 4 times as large as the crystal's primitive cell. That folds the bands, so the next band can be the same one, brought from another wavevector.", "The remaining notes are on the crystal's structure and ground state.", "With spin–orbit coupling a gap in r²SCAN is usually too narrow, so it needn't be nearer the real one than the gap without.", "The magnetic orders were compared without spin–orbit coupling, which is strong on Ir, and can change which is lowest.", "r²SCAN can choose the wrong magnetic order, or give one to a crystal that really has none."], "caution": "Some of these results are doubtful; see the notes after them.", "structure": {"cell": {"a": 9.665, "b": 3.058, "c": 4.986, "beta": 102.65}, "sites": [["Li", "2a", 0, 0, 0], ["Li", "4i", 0.2516, 0, 0.7712], ["Ir", "2d", 0, 0.5, 0.5], ["O", "4i", 0.1128, 0, 0.3917], ["O", "4i", 0.38, 0, 0.1434]], "relaxed_in": "r²SCAN", "starting_structure": "a calculated one from the Open Quantum Materials Database"}, "values": {"electron_mass_mₑ": 15, "electron_masses_by_direction_mₑ": {"at 9° from the normal to the ab plane": 11, "along b": 15, "at 9° from a": 24}, "electron_density_of_states_mass_mₑ": 14, "effective_density_of_conduction_states_at_300_K_per_cm3": 1.4e+21, "distance_to_the_next_conduction_band_of_its_spin_eV": 0.05, "hole_mass_mₑ": 12, "hole_masses_by_direction_mₑ": {"along b": 8.1, "at 2° from c": 9.5, "at 2° from the normal to the bc plane": 34}, "hole_density_of_states_mass_mₑ": 15, "effective_density_of_valence_states_at_300_K_per_cm3": 1.4e+21, "distance_to_the_next_valence_band_of_its_spin_eV": 0.03}, "ground_state": {"method": "r²SCAN", "program": "dft", "energy_above_hull_meV_per_atom": 0, "magnetic_order": "antiferromagnetic"}, "notes_on_the_results": {"notes": ["The gap of these bands, 1.00 eV, is well under HSE06's, 2.24, so their edges may be other states than the real ones, or have other shapes.", "The remaining notes are on the crystal's structure and ground state.", "Without a U, the gap in r²SCAN of a compound with moments on an open d shell can be several times too narrow.", "By the formula's charges, its Ir has four 5d electrons, and in an octahedron spin–orbit coupling usually leaves such an ion with no moment (J = 0). So the real crystal may well have no moments on Ir, and no order of them. In our tests K₂OsBr₆ and Ba₂YIrO₆ kept their moments even with the coupling, though both are really non-magnetic (Warzanowski et al., doi:10.1103/PhysRevB.108.125120, 2023; and Hammerath et al., arXiv:1707.06027, 2017)."], "on_the_method": {"known_error": "We have no test on magnets or on bands as narrow as its electrons' and holes', whose masses depend strongly on the functional, and whose real carriers often hop as small polarons."}}, "run_times": {"this_property": ["r²SCAN single point with band energies, 6 runs (32 atoms, 144 k-points, spin-polarised): from 18 s (bands at 42 k-points) to 94 s (bands at 320 k-points) on 16 vCPUs, summing to 5.0 min.", "BoltzTraP2, band interpolation and Boltzmann transport (32 atoms, 20 bands, 412 irreducible k-points): 10 s on 4 vCPUs (AMD EPYC).", "Together these used 81 vCPU-minutes."]}}